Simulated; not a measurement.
{"formula": "Ca2Nb2O7", "space_group": "P2_1", "property": "effective masses", "method": {"name": "r²SCAN without spin–orbit coupling or phonons, as the bare bands' conductivity masses, averaged over each edge's carriers at 300 K", "program": "The DFT code and BoltzTraP2 26.3.1"}, "notes": ["A carrier's mass is the harmonic mean over directions.", "The distance to the next band is the least at one k-point, among the states within 0.1 eV of the edge.", "The remaining notes are on the crystal's structure and ground state.", "In a wide-gap oxide of Ti, V, Nb, Ta, Mo or W, the gap in r²SCAN is typically 0 to 15% below the measured edge of absorption, by our tests."], "caution": "Some of these results are doubtful; see the notes after them.", "structure": {"cell": {"a": 7.677, "b": 5.484, "c": 13.432, "beta": 98.31}, "sites": [["Ca", "2a", 0.1398, 0, 0.0661], ["Ca", "2a", 0.2299, 0.4196, 0.4143], ["Ca", "2a", 0.2829, 0.9035, 0.6233], ["Ca", "2a", 0.3582, 0.4278, 0.8982], ["Nb", "2a", 0.0323, 0.4177, 0.616], ["Nb", "2a", 0.0784, 0.9368, 0.823], ["Nb", "2a", 0.4119, 0.4411, 0.1742], ["Nb", "2a", 0.474, 0.9172, 0.382], ["O", "2a", 0.0163, 0.0981, 0.6807], ["O", "2a", 0.05, 0.6867, 0.52], ["O", "2a", 0.0731, 0.206, 0.9047], ["O", "2a", 0.1171, 0.6111, 0.7244], ["O", "2a", 0.1358, 0.716, 0.9269], ["O", "2a", 0.1729, 0.3327, 0.1942], ["O", "2a", 0.2225, 0.9837, 0.3899], ["O", "2a", 0.2716, 0.3152, 0.5873], ["O", "2a", 0.3269, 0.0068, 0.8022], ["O", "2a", 0.3664, 0.7328, 0.1148], ["O", "2a", 0.4128, 0.2373, 0.0618], ["O", "2a", 0.4276, 0.5948, 0.3215], ["O", "2a", 0.4608, 0.685, 0.5213], ["O", "2a", 0.4963, 0.6081, 0.7274]], "relaxed_in": "r²SCAN", "starting_structure": "a calculated one from the Materials Project"}, "values": {"electron_mass_mₑ": 2.0, "electron_masses_by_direction_mₑ": {"along a": 0.98, "along b": 2.5, "normal to the ab plane": 14}, "electron_density_of_states_mass_mₑ": 2.0, "effective_density_of_conduction_states_at_300_K_per_cm3": 7.1e+19, "conduction_bottom_at": "Γ", "distance_to_the_next_conduction_band_eV": 0.08, "hole_mass_mₑ": 9.3, "hole_masses_by_direction_mₑ": {"at 11° from the normal to the bc plane": 6.4, "at 11° from c": 11, "along b": 13}, "hole_density_of_states_mass_mₑ": 8.7, "effective_density_of_valence_states_at_300_K_per_cm3": 6.4e+20, "valence_top_at": "Γ", "distance_to_the_next_valence_band_eV": 0.0}, "ground_state": {"method": "r²SCAN", "program": "dft", "energy_above_hull_meV_per_atom": 0, "magnetic_order": "none"}, "notes_on_the_results": {"notes": ["Two bands meet at the valence top."], "on_the_method": {"known_error": "We have no test on bands as narrow as its holes', whose masses depend strongly on the functional, and whose real carriers often hop as small polarons, while in our tests the electrons' masses of 12 semiconductors were 8% off HSE06's."}}, "run_times": {"this_property": ["r²SCAN single point with band energies, 5 runs (44 atoms, 18 k-points): from 89 s (bands at 35 k-points) to 15 min (bands at 320 k-points) on 16 vCPUs, summing to 33 min.", "BoltzTraP2, band interpolation and Boltzmann transport (44 atoms, 16 bands, 274 irreducible k-points): 6 s on 4 vCPUs (AMD EPYC).", "Together these used 8.8 vCPU-hours."]}}